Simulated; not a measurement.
{"formula": "In5S5Br", "space_group": "Pmn2_1", "property": "Seebeck coefficient against doping and temperature", "of": {"carriers": "holes"}, "method": {"name": "Boltzmann equation at a constant relaxation time, on HSE06's bands with spin–orbit coupling, as our own script fitted them to its levels and r²SCAN's", "program": "The DFT code and BoltzTraP2 26.3.1", "known_error": "In our only tests with gaps over 1 eV in r²SCAN, on three oxides and TiCoSb, whose gaps reach 2.2 eV, it fell short of all 14 measured coefficients, typically by a third. Our checks add no k-points between the lines that a note describes, so a value can occasionally be off by several times what they show, above all where many bands cross near an edge, as in a supercell."}, "notes": ["Each mass is that of one parabolic band with as many holes and the same conductivity or Seebeck coefficient.", "The values without an axis are for grains of all orientations side by side.", "While one sign of carrier conducts, the coefficient depends on how the relaxation time changes with energy, and not on its length. The second set of values has scattering in proportion to the density of states, which in doped crystals missed measurements by more, nearly always falling short, and sometimes had the wrong sign.", "The highest power factor is sought among the dopings of 10¹⁷ to 10²¹ per cm³ that give the coefficient the carriers' own sign, and leave the Fermi level within 0.5 eV of the gap.", "Doping only moves the Fermi level in the static crystal's bands, which is crude at 10²¹ per cm³. Phonon drag and polarons are left out, and whether the crystal can be so doped or so heated isn't calculated.", "The remaining notes are on the crystal's structure and ground state.", "The gap in r²SCAN is typically 20 to 30% too narrow, by our tests."], "values": {"net_doping_per_cm3": [1e+18, 1e+19, 1e+20, 1e+21], "seebeck_coefficient_microvolt_per_K": {"300 K": [502, 307, 128, 19], "600 K": [582, 384, 192, 40], "900 K": [624, 426, 230, 61]}, "seebeck_coefficient_with_scattering_by_density_of_states_microvolt_per_K": {"300 K": [445, 254, 100, -3], "600 K": [544, 348, 163, 3], "900 K": [590, 392, 198, 20]}, "seebeck_coefficient_by_axis_microvolt_per_K": {"a": {"300 K": [510, 314, 133, 25], "600 K": [591, 393, 200, 53], "900 K": [636, 438, 243, 79]}, "b": {"300 K": [463, 268, 87, 41], "600 K": [533, 335, 142, 82], "900 K": [584, 386, 195, 109]}, "c": {"300 K": [508, 313, 134, 10], "600 K": [586, 388, 193, 20], "900 K": [620, 422, 224, 33]}}, "conductivity_over_relaxation_time_1e18_per_ohm_m_s": {"300 K": [0.037, 0.36, 3.4, 23], "600 K": [0.033, 0.33, 3.2, 22], "900 K": [0.03, 0.3, 2.9, 21]}, "conductivity_over_relaxation_time_by_axis_1e18_per_ohm_m_s": {"a": {"300 K": [0.041, 0.41, 4.0, 34], "600 K": [0.04, 0.4, 3.9, 33], "900 K": [0.038, 0.38, 3.7, 32]}, "b": {"300 K": [0.016, 0.16, 1.1, 3.4], "600 K": [0.01, 0.1, 0.83, 3.7], "900 K": [0.0076, 0.075, 0.65, 4.0]}, "c": {"300 K": [0.052, 0.52, 5.0, 33], "600 K": [0.049, 0.49, 4.8, 30], "900 K": [0.045, 0.45, 4.3, 27]}}, "undoped_seebeck_coefficient_microvolt_per_K": {"900 K": -197}, "undoped_seebeck_coefficient_with_scattering_by_density_of_states_microvolt_per_K": {"900 K": -59}, "undoped_seebeck_coefficient_by_axis_microvolt_per_K": {"a": {"900 K": -363}, "b": {"900 K": -624}, "c": {"900 K": 230}}, "undoped_conductivity_over_relaxation_time_1e18_per_ohm_m_s": {"900 K": 0.00015}, "undoped_conductivity_over_relaxation_time_by_axis_1e18_per_ohm_m_s": {"a": {"900 K": 0.00023}, "b": {"900 K": 6.9e-05}, "c": {"900 K": 0.00016}}, "undoped_carriers_of_each_sign_per_cm3": {"900 K": 2100000000000000.0}, "fermi_level_below_the_valence_band_top_eV": {"300 K": [-0.08, -0.02, 0.06, 0.34], "600 K": [-0.23, -0.1, 0.03, 0.33], "900 K": [-0.39, -0.21, -0.01, 0.32]}, "conductivity_mass_in_electron_masses": {"300 K": [0.77, 0.78, 0.83, 1.2], "600 K": [0.85, 0.86, 0.89, 1.3], "900 K": [0.94, 0.94, 0.97, 1.3]}, "seebeck_mass_in_electron_masses": {"300 K": [1.1, 1.1, 1.1, 0.62], "600 K": [1.0, 0.99, 0.96, 0.66], "900 K": [0.92, 0.91, 0.89, 0.69]}, "highest_power_factor_over_relaxation_time_1e10_W_per_m_K2_s": {"300 K": 5.7, "600 K": 12, "900 K": 17}, "doping_at_that_power_factor_per_cm3": {"300 K": 7e+19, "600 K": 1e+20, "900 K": 2e+20}, "seebeck_coefficient_at_that_power_factor_microvolt_per_K": {"300 K": 153, "600 K": 167, "900 K": 173}, "gap_of_these_bands_eV": 1.74}, "structure": {"cell": {"a": 3.954, "b": 9.14, "c": 15.134}, "sites": [["In", "2a", 0, 0.0232, 0], ["In", "2a", 0, 0.3165, 0.0474], ["In", "2a", 0, 0.3822, 0.646], ["In", "2a", 0, 0.6324, 0.8492], ["In", "2a", 0, 0.8969, 0.271], ["S", "2a", 0, 0.0638, 0.4078], ["S", "2a", 0, 0.27, 0.807], ["S", "2a", 0, 0.4434, 0.1973], ["S", "2a", 0, 0.5267, 0.4968], ["S", "2a", 0, 0.8037, 0.1067], ["Br", "2a", 0, 0.8998, 0.7054]], "relaxed_in": "r²SCAN", "starting_structure": "a measured one from the Crystallography Open Database"}, "ground_state": {"method": "r²SCAN", "program": "dft", "energy_above_hull_meV_per_atom": 6, "magnetic_order": "none"}, "notes_on_the_results": {"notes": ["The bands are r²SCAN's, corrected by a fit to HSE06's own levels at 36 k-points. Near the edges the fit misses a point that is left out of it by about 6 meV, on average.", "The bands have a gap of 1.74 eV, against a gap of 1.36 eV in r²SCAN with spin–orbit coupling.", "The sums count the calculated bands' states within 1.2 eV of the band edges, with BoltzTraP2's limit on the Fermi function's argument (fd._FD_XMAX) set to 60. For the second set, our script finds the mean squared velocity at each energy in bins of 0.005 meV, on up to eight randomly shifted k-meshes.", "BoltzTraP2 interpolated the bands from 590 k-points that symmetry leaves distinct, and misses further points near the edges by about 1 meV. The crystal's lattice planes lie up to 15.1 Å apart, so each k-point near a band edge was put on a line of 16 across the zone, at right angles to those planes. As a check, the sums were repeated with lines of half as many, and with a Fourier series that is smoother from one line to the next, each time with other random shifts. That changes the given tables of Seebeck coefficients and conductivities by 5% or less, with a coefficient's size taken as at least 86 μV/K and at most 500.", "The undoped values hang on the gap, and the coefficient above all on the assumption that electrons and holes have the same relaxation time. At 900 K they hold only for a perfect crystal, since a real one's defects can outnumber so few carriers. At 300 and 600 K so few carriers cross the gap that they aren't given."]}, "run_times": {"this_property": ["r²SCAN+SOC single point with band energies, 7 runs (22 atoms, 20 k-points): from 36 s (bands at 6 k-points) to 2.5 min (bands at 52 k-points) on 16 vCPUs, summing to 8.7 min.", "Gaussian-process model of a hybrid's correction to the bands, 3 runs: 2 to 3 s each on 4 vCPUs (AMD EPYC), summing to 7 s.", "HSE06+SOC single point with band energies, 5 runs (22 atoms, 10 k-points, bands at 6 k-points, light settings): 4.2 to 6.1 min each on 32 vCPUs (Intel Xeon), summing to 26 min.", "r²SCAN+SOC single point with band energies, 6 runs (22 atoms, 20 k-points): from 3.4 min (bands at 67 k-points) to 7.8 min (bands at 68 k-points) on 16 vCPUs (Intel Xeon), summing to 30 min.", "BoltzTraP2, band interpolation and Boltzmann transport, 3 runs (22 atoms, 24 bands): from 23 s to 29 s (both of those: 590 irreducible k-points) on 4 vCPUs (AMD EPYC), summing to 79 s.", "Together these used 24 vCPU-hours."]}}